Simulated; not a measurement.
{"formula": "C2H8Br3CdN", "space_group": "P2_1/c", "property": "Bader charges", "method": {"name": "r²SCAN+rVV10, with Bader's analysis of the density", "program": "our DFT code", "known_error": "In our tests on over 100 crystals, our DFT code's and VASP's mean charges of an element differed by 0.01 e in the median, and by about 0.3 e at most, in perchlorates, where our DFT code's match a calculation with all the electrons."}, "notes": ["Sites are numbered by element in the order of the structure's list, and are given only where an element's atoms differ by 0.05 e or more.", "A Bader charge is not an oxidation state: in a salt it's usually smaller, and in an alloy it also counts how the atoms share the space.", "Our own script averages the atoms' charges, and gives any maximum of the density on a bond between two like atoms of a non-metal or metalloid to those atoms.", "The remaining notes are on the crystal's structure and ground state.", "The gap in r²SCAN+rVV10 is typically 20 to 30% too narrow, by our tests."], "structure": {"cell": {"a": 8.781, "b": 13.456, "c": 6.969, "beta": 97.89}, "sites": [["N", "4e", 0.2169, 0.0587, 0.1856], ["H", "4e", 0.1164, 0.0752, 0.0975], ["H", "4e", 0.1714, 0.1547, 0.4078], ["H", "4e", 0.1049, 0.0304, 0.4272], ["H", "4e", 0.2382, 0.5156, 0.6679], ["H", "4e", 0.3054, 0.057, 0.4806], ["H", "4e", 0.3198, 0.1962, 0.1414], ["H", "4e", 0.3517, 0.1016, 0.9713], ["H", "4e", 0.4506, 0.0974, 0.2131], ["Cd", "4e", 0.2127, 0.7442, 0.0268], ["C", "4e", 0.1983, 0.0766, 0.3912], ["C", "4e", 0.3442, 0.1178, 0.1226], ["Br", "4e", 0.0092, 0.1679, 0.7749], ["Br", "4e", 0.2104, 0.5919, 0.288], ["Br", "4e", 0.4192, 0.657, 0.8137]], "relaxed_in": "r²SCAN+rVV10", "starting_structure": "a calculated one from the Materials Project"}, "values": {"mean_charges_e": {"N": -1.1, "H": 0.17, "Cd": 1.08, "C": 0.25, "Br": -0.62}, "charges_of_unlike_sites_e": {"H1": 0.45, "H2": 0.08, "H3": 0.08, "H4": 0.46, "H5": 0.08, "H6": 0.08, "H7": 0.08, "H8": 0.08}, "mean_basin_volumes_Å3": {"N": 10.4, "H": 5.6, "Cd": 17.0, "C": 9.6, "Br": 37.1}}, "ground_state": {"method": "r²SCAN+rVV10", "program": "our DFT code", "energy_above_hull_meV_per_atom": 58, "magnetic_order": "none"}, "run_times": {"this_property": ["Our DFT code, r²SCAN+rVV10 single point with Bader charges (60 atoms, 60 k-points): 41 s on 16 vCPUs (AMD EPYC)."]}}